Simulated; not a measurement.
{"formula": "C14H10N2", "space_group": "P2_1/c", "property": "spin–orbit splittings at the band edges", "method": {"name": "r²SCAN with spin–orbit coupling", "program": "dft", "known_error": "In our tests on 11 semiconductors with no atom heavier than tellurium, r²SCAN's split-off energies were typically 5% under the measured ones (in Carrier and Wei, arXiv:cond-mat/0403409), while its gaps are usually too narrow, and its spin splittings have had only one test against measurement (Sakano et al., arXiv:1205.3005)."}, "notes": ["The bands, and so the gap, were made self-consistent with spin–orbit coupling, with no atom moved.", "The crystal has an inversion, which with time reversal keeps every level twofold, so no band's spins are split.", "Coordinates of k are in the reciprocal axes of the conventional cell.", "The remaining notes are on the crystal's structure and ground state.", "In a crystal of molecules, the gap in r²SCAN+rVV10 was typically 35 to 45% narrower than by G₀W₀ in our tests."], "structure": {"cell": {"a": 10.517, "b": 5.505, "c": 8.071, "beta": 98.69}, "sites": [["C", "4e", 0.0086, 0.1054, 0.0479], ["C", "4e", 0.1326, 0.0988, 0.1462], ["C", "4e", 0.1874, 0.6264, 0.602], ["C", "4e", 0.2051, 0.2514, 0.263], ["C", "4e", 0.3112, 0.6946, 0.672], ["C", "4e", 0.3278, 0.1803, 0.3339], ["C", "4e", 0.3801, 0.5404, 0.7886], ["H", "4e", 0.1192, 0.598, 0.9266], ["H", "4e", 0.1664, 0.0762, 0.796], ["H", "4e", 0.3514, 0.6353, 0.1373], ["H", "4e", 0.384, 0.2015, 0.9247], ["H", "4e", 0.4761, 0.5937, 0.8453], ["N", "4e", 0.1, 0.7485, 0.487]], "relaxed_in": "r²SCAN+rVV10", "starting_structure": "a measured one from the Crystallography Open Database"}, "values": {"r²SCAN_gap_without_the_coupling_eV": 2.71, "r²SCAN_gap_with_the_coupling_eV": 2.71, "valence_top_at": "near k = (0, 0.08, 0)", "conduction_bottom_at": "near k = (0, 0.33, 0)", "valence_spin_splitting_meV": 0, "valence_spin_splitting_coefficient_α_eV_Å": 0, "conduction_spin_splitting_meV": 0, "conduction_spin_splitting_coefficient_α_eV_Å": 0}, "ground_state": {"method": "r²SCAN+rVV10", "program": "dft", "energy_above_hull_meV_per_atom": 171, "magnetic_order": "none"}, "notes_on_the_results": {"notes": ["Without the coupling, neither edge is a threefold level that lies clear of the other bands, so no split-off energy is given.", "The remaining notes are on the crystal's structure and ground state.", "Its volume ends 7% smaller than in the measured structure from which it began. The calculation leaves out thermal and zero-point expansion."]}, "run_times": {"this_property": ["r²SCAN single point, 2 runs (52 atoms): 5 s (24 k-points) and 8 s (90 k-points) on 16 vCPUs (Intel Xeon).", "r²SCAN single point with band energies, 3 runs (52 atoms, 24 k-points): from 9 s (bands at 15 k-points) to 17 s (bands at 72 k-points) on 16 vCPUs (Intel Xeon), summing to 38 s.", "r²SCAN+SOC single point with band energies (52 atoms, 24 k-points, with a search for the band edges over many further k-points): 19 s on 16 vCPUs (Intel Xeon).", "Together these used 19 vCPU-minutes."]}}